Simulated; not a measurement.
{"formula": "K3Sc2RhO6", "space_group": "C2/m", "property": "effective masses", "method": {"name": "r²SCAN without spin–orbit coupling or phonons, as the bare bands' conductivity masses, averaged over each edge's carriers at 300 K", "program": "The DFT code and BoltzTraP2 26.3.1"}, "notes": ["A carrier's mass is the harmonic mean over directions.", "The distance to the next band is the least at one k-point, among the states within 0.1 eV of the edge.", "Coordinates of k are in the reciprocal axes of the conventional cell.", "The remaining notes are on the crystal's structure and ground state.", "In our tests on compounds of Rh, Ir, Pd, Pt or Au with oxygen or a halogen, the gap in r²SCAN was typically 30 to 50% narrower than HSE06's, which may itself be too wide."], "caution": "Some of these results are doubtful; see the notes after them.", "values": {"electron_mass_mₑ": 5.0, "electron_masses_by_direction_mₑ": {"at 12° from [10−1]": 2.6, "along b": 7.2, "at 3° from [101]": 13}, "electron_density_of_states_mass_mₑ": 9.2, "effective_density_of_conduction_states_at_300_K_per_cm3": 7e+20, "conduction_bottom_at": "near k = (0.49, 0, −0.51)", "distance_to_the_next_conduction_band_eV": 0.0, "hole_mass_mₑ": 6.3, "hole_masses_by_direction_mₑ": {"along b": 5.1, "at 7° from a": 5.1, "at 7° from the normal to the ab plane": 12}, "hole_density_of_states_mass_mₑ": 8.8, "effective_density_of_valence_states_at_300_K_per_cm3": 6.5e+20, "valence_top_at": "zone-boundary point k = (0, 1, 0)", "distance_to_the_next_valence_band_eV": 0.01}, "structure": {"cell": {"a": 5.499, "b": 9.518, "c": 6.328, "beta": 106.77}, "sites": [["K", "2a", 0, 0, 0], ["K", "4g", 0, 0.3368, 0], ["Sc", "4h", 0, 0.1669, 0.5], ["Rh", "2d", 0, 0.5, 0.5], ["O", "4i", 0.2274, 0, 0.6795], ["O", "8j", 0.2262, 0.3338, 0.6804]], "relaxed_in": "r²SCAN", "starting_structure": "a calculated one from the Alexandria database"}, "ground_state": {"method": "r²SCAN", "program": "dft", "energy_above_hull_meV_per_atom": 22, "magnetic_order": "none"}, "notes_on_the_results": {"on_the_method": {"known_error": "We have no test on bands as narrow as its electrons' and holes', whose masses depend strongly on the functional, and whose real carriers often hop as small polarons."}}, "run_times": {"this_property": ["r²SCAN single point with band energies, 4 runs (12 atoms, 63 k-points): from 10 s (bands at 107 k-points) to 24 s (bands at 301 k-points) on 16 vCPUs (Intel Xeon), summing to 66 s.", "r²SCAN single point with band energies, 2 runs (12 atoms, 63 k-points): 12 s (bands at 1 k-point) and 29 s (bands at 99 k-points) on 4 vCPUs (Intel Xeon).", "BoltzTraP2, band interpolation and Boltzmann transport (12 atoms, 5 bands, 467 irreducible k-points): 7 s on 4 vCPUs (AMD EPYC).", "Together these used 21 vCPU-minutes."]}}